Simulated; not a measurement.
{"what": "the O 1s XPS line, atom by atom", "series": ["the O 1s line in this stack, by the atom's bonds and depth, with typical atoms of the commonest and the most unlike bondings", "the O 1s line of a film, from that of the amorphous SiO₂ beside it, by the film", "the O 1s line of O in each bonding at an interface, from that of the amorphous SiO₂ there, by the stack"], "stack": "Al₂O₃/SiO₂ on Si(001)", "model": "The clean cell has 283 atoms and is 10.9 × 10.9 Å in the plane. It repeats 16 Å of Si, 5 Å of amorphous SiO₂, 10 Å of amorphous Al₂O₃ and 5 Å of amorphous SiO₂, with no vacuum. The cell is a periodic stack of 16 Å of Si(001), at its own r²SCAN lattice in the plane, and 10 Å of amorphous Al₂O₃, of about 3.2 g/cm³, with 5 Å of amorphous SiO₂ between them on each side. The channel's two faces have 24 Si–O and 4 Si–H bonds, and 2 Si–Si between their own atoms. The film has just enough oxygen to close every shell. The learned potentials NEP89 and PET-MAD melted the film and cooled it over about 160 ps, with restraints that kept the faces' chosen bonds, the layers and a small dipole, and kept it from crystallising. It was chosen from several such quenches for a clean gap and a weak field in the channel, in r²SCAN. r²SCAN made and undid 12 defects in it, to let it settle, and relaxed its atoms and its period. A real interface has many local structures, and this is only one model.", "method": "XPS binding energies by ΔSCF in VASP 6.6.1, with plane waves to 420 eV and PAW potentials, in the screened hybrid HSE06, the meta-GGA r²SCAN and the GGA PBEsol, each self-consistent. A binding energy is the total energy with one core electron taken from one atom, less the ground state's, with the atoms held. The valence electrons relax about the hole. The hole is spherical and has no spin, and the other core electrons are frozen, so there are no multiplets, spin–orbit splittings, satellites or widths. The structures were relaxed beforehand in our DFT code's HSE06. The runs have the one k-point (¼, ¼, ¼). The electron leaves the cell, and the hole's periodic images are removed by this study's own solution of Komsa and Pasquarello's model, with the layers' calculated optical permittivities. That leaves a lone hole at its nearest interface, with the thick layer on each side going on for ever, and with any layer of under 8.5 Å between them as it is. No layer has free carriers. The PAW files are Al_GW, H, O and Si_GW. VASP's warning from BRMIX comes once, as a charged cell's run starts from neutral atoms' densities, and is harmless there. Where mixing didn't settle, a run went on by direct minimisation, and any error from FEXCP is that first try's.", "known_errors": "Against measurements, this study's HSE06 values (r²SCAN's at metals) were off on average by 0.32 eV (28.4%) in 55 shifts of atoms at interfaces or defects (with the right sign in 50 of the 51 of 0.3 eV or more), 0.33 eV (12.1%) in 16 shifts between layers (with the right sign in 16 of the 16 of 0.3 eV or more) and 0.42 eV (42% of a typical shift of 1 eV) in 38 lines counted from another element's or from a metal's Fermi level. Our marks are 25% with nine right signs in ten for each of the first two groups, and 0.5 eV for the third. By those, the first misses. Without GeO₂'s values, whose miss led us to change Ge's PAW file, the first group was 0.29 eV (26.6%) off, and the first misses. 49 more measured values have no calculated one. A measured peak's assignment to a bonding is itself often inferred, and some were measured on another shell, as Ga's and Ge's 3d. Of the shifts in the first two groups, O's 12 were 0.50 eV (32.1%) off. As a test of the frozen core, HSE06's shifts between gas molecules were set against all-electron ΔSCF in PySCF: O 1s was, on average over 15 shifts, 0.02 eV (1%) off. In r²SCAN, a cell of twice the area moved six shifts in three clean stacks by up to 0.04 eV (4% of a shift of 1 eV), and a 4 × 4 mesh of k-points by up to 0.01. A shift between two layers includes this model's interface dipole. Its error can only be judged from the band offsets, which have the functional's own error too. In our DFT code's HSE06 its barrier for holes from Si into amorphous SiO₂, as a mean over its interfaces, is 0.74 eV (17%) under the median of 4 laboratories' measurements.", "notes": ["A hole and its periodic images can pull an empty level under the filled ones, and the lowest state then has electrons in that level, which sudden photoemission need not put there. Where that happened or was likely, or the run didn't settle, the value is instead that of the state which direct minimisation reaches from the ground state's orbitals, with no empty bands, of which VASP warns. That is so in r²SCAN and PBEsol for O211, and in PBEsol for O226 and O209."], "conventions": "A shift is positive where the binding energy is higher, and counts from a layer's mean line in the clean stack: O 1s from that of the amorphous SiO₂ between interfaces 1 and 2. A mean line is that of the layer's regular inner atoms, with their mean initial state and the mean screening of up to three of them. A shift's initial-state part is that of the core's Kohn–Sham level in the ground state, and its final-state part is the rest, which comes from how the hole is screened. Each binding energy is calculated as a difference from the same line in a gas, and put on an absolute scale by the measured O 1s at 539.9 eV in H₂O (as given in Huang, J. Chem. Theory Comput., 20, 7990, 2024). A shift uses no measured value. The valence edge of Si is its bulk's, at the layer's middle in the clean stack, in each functional's own bands, and a crystal's includes spin–orbit coupling. Its distance from this cell's last filled level is our DFT code's, with r²SCAN's for PBEsol. A measurement from the Fermi level is higher by that level's height over the edge. An IAO charge is an atom's charge in our DFT code's intrinsic atomic orbitals, in HSE06, without the hole. Atoms keep their numbers in the clean stack. A depth counts from the plane that divides two layers, which an interface's own atoms can lie on either side of. Interface 1 is the upper (001) face of Si under SiO₂. Interface 2 is the first interface of SiO₂ with Al₂O₃. Interface 3 is the second interface of SiO₂ with Al₂O₃. Interface 4 is the lower (001) face of Si under SiO₂.", "mean_lines": [{"line": "O 1s", "layer": "amorphous SiO₂ between interfaces 1 and 2", "inner_atoms": 14, "of_which_a_hole_counts_in_the_mean": 3, "shift_eV": "the zero", "O 1s binding energy from the valence edge of Si, eV": {"HSE06": 532.27, "r²SCAN": 532.56, "PBEsol": 532.7}, "standard_deviation_of_their_initial_state_shifts_in_PBEsol_eV": 0.19, "slope_of_the_layer's_initial_state_shifts_along_z_in_PBEsol_eV_per_nm": 0.21, "part of the line that is screening by the other layers, in the continuum model, eV": -0.49}, {"line": "O 1s", "layer": "amorphous Al₂O₃", "inner_atoms": 27, "of_which_a_hole_counts_in_the_mean": 3, "shift_eV": {"HSE06": -0.63, "r²SCAN": -0.63, "PBEsol": -0.6}, "O 1s binding energy from the valence edge of Si, eV": {"HSE06": 531.64, "r²SCAN": 531.94, "PBEsol": 532.1}, "standard_deviation_of_their_initial_state_shifts_in_PBEsol_eV": 0.4, "slope_of_the_layer's_initial_state_shifts_along_z_in_PBEsol_eV_per_nm": -0.15, "part of the line that is screening by the other layers, in the continuum model, eV": -0.06}, {"line": "O 1s", "layer": "amorphous SiO₂ between interfaces 3 and 4", "inner_atoms": 13, "of_which_a_hole_counts_in_the_mean": 3, "shift_eV": {"HSE06": -0.24, "r²SCAN": -0.24, "PBEsol": -0.21}, "O 1s binding energy from the valence edge of Si, eV": {"HSE06": 532.03, "r²SCAN": 532.32, "PBEsol": 532.48}, "standard_deviation_of_their_initial_state_shifts_in_PBEsol_eV": 0.26, "slope_of_the_layer's_initial_state_shifts_along_z_in_PBEsol_eV_per_nm": -0.55, "part of the line that is screening by the other layers, in the continuum model, eV": -0.61}], "atoms_with_a_hole": [{"atom": "O229", "place": "2.4 Å into the amorphous SiO₂ from interface 1", "bonds_angstrom": {"Si143": 1.594, "Si281": 1.621}, "bond_angles_degrees": [128], "iao_charge": -0.92, "O 1s shift, eV": {"HSE06": -0.2, "r²SCAN": -0.22, "PBEsol": -0.21}, "parts_of_PBEsol's_shift_eV": {"initial_state": -0.18, "final_state": -0.03}}, {"atom": "O139", "place": "2.2 Å into the amorphous SiO₂ from interface 2", "bonds_angstrom": {"Si243": 1.605, "Al176": 1.72}, "bond_angles_degrees": [161], "iao_charge": -0.94, "O 1s shift, eV": {"HSE06": -0.79, "r²SCAN": -0.77, "PBEsol": -0.76}, "parts_of_PBEsol's_shift_eV": {"initial_state": -0.49, "final_state": -0.27}}, {"atom": "O158", "place": "1.9 Å into the amorphous SiO₂ from interface 2", "bonds_angstrom": {"Si143": 1.618, "Si162": 1.631}, "bond_angles_degrees": [114], "iao_charge": -0.91, "O 1s shift, eV": {"HSE06": 0.28, "r²SCAN": 0.25, "PBEsol": 0.24}, "parts_of_PBEsol's_shift_eV": {"initial_state": 0.23, "final_state": 0.01}}, {"atom": "O186", "place": "1.7 Å into the amorphous SiO₂ from interface 2", "bonds_angstrom": {"Si157": 1.624, "Si216": 1.628}, "bond_angles_degrees": [124], "iao_charge": -0.91, "O 1s shift, eV": {"HSE06": -0.15, "r²SCAN": -0.17, "PBEsol": -0.16}, "parts_of_PBEsol's_shift_eV": {"initial_state": -0.19, "final_state": 0.03}}, {"atom": "O182", "place": "0.7 Å into the amorphous SiO₂ from interface 2", "bonds_angstrom": {"Si175": 1.653, "Al207": 1.837, "Al176": 1.938}, "bond_angles_degrees": [95, 112, 152], "iao_charge": -0.89, "O 1s shift, eV": {"HSE06": 0.85, "r²SCAN": 0.83, "PBEsol": 0.8}, "parts_of_PBEsol's_shift_eV": {"initial_state": 0.99, "final_state": -0.19}}, {"atom": "O197", "place": "0.1 Å into the amorphous Al₂O₃ from interface 2", "bonds_angstrom": {"Si162": 1.649, "Al268": 1.786, "Al176": 1.997}, "bond_angles_degrees": [95, 121, 145], "iao_charge": -0.91, "O 1s shift, eV": {"HSE06": 0.51, "r²SCAN": 0.51, "PBEsol": 0.5}, "parts_of_PBEsol's_shift_eV": {"initial_state": 0.61, "final_state": -0.11}}, {"atom": "O214", "place": "0.3 Å into the amorphous Al₂O₃ from interface 2", "bonds_angstrom": {"Si260": 1.578, "Si162": 1.599}, "bond_angles_degrees": [134], "iao_charge": -0.9, "O 1s shift, eV": {"HSE06": 0.66, "r²SCAN": 0.64, "PBEsol": 0.63}, "parts_of_PBEsol's_shift_eV": {"initial_state": 0.41, "final_state": 0.22}}, {"atom": "O185", "place": "0.4 Å into the amorphous Al₂O₃ from interface 2", "bonds_angstrom": {"Si157": 1.574, "Al174": 1.707}, "bond_angles_degrees": [153], "iao_charge": -0.92, "O 1s shift, eV": {"HSE06": -0.45, "r²SCAN": -0.44, "PBEsol": -0.41}, "parts_of_PBEsol's_shift_eV": {"initial_state": -0.49, "final_state": 0.08}}, {"atom": "O209", "place": "1.2 Å into the amorphous Al₂O₃ from interface 2", "bonds_angstrom": {"Al164": 1.699, "Al125": 1.73}, "bond_angles_degrees": [151], "iao_charge": -0.93, "O 1s shift, eV": {"HSE06": -0.91, "r²SCAN": -0.89, "PBEsol": -0.86}, "parts_of_PBEsol's_shift_eV": {"initial_state": -0.43, "final_state": -0.43}}, {"atom": "O211", "place": "4.8 Å into the amorphous Al₂O₃ from interface 3", "bonds_angstrom": {"Al161": 1.757, "Al151": 1.864, "Al187": 1.982}, "bond_angles_degrees": [103, 116, 140], "iao_charge": -0.88, "O 1s shift, eV": {"HSE06": -0.08, "r²SCAN": -0.07, "PBEsol": -0.07}, "parts_of_PBEsol's_shift_eV": {"initial_state": 0.42, "final_state": -0.49}}, {"atom": "O226", "place": "4.5 Å into the amorphous Al₂O₃ from interface 3", "bonds_angstrom": {"Al187": 1.788, "Al160": 1.879, "Al165": 1.948}, "bond_angles_degrees": [92, 116, 135], "iao_charge": -0.89, "O 1s shift, eV": {"HSE06": -0.45, "r²SCAN": -0.46, "PBEsol": -0.4}, "parts_of_PBEsol's_shift_eV": {"initial_state": 0.06, "final_state": -0.46}}, {"atom": "O264", "place": "3.8 Å into the amorphous Al₂O₃ from interface 3", "bonds_angstrom": {"Al200": 1.76, "Al190": 1.858, "Al165": 1.879}, "bond_angles_degrees": [97, 111, 141], "iao_charge": -0.9, "O 1s shift, eV": {"HSE06": -0.99, "r²SCAN": -0.99, "PBEsol": -0.95}, "parts_of_PBEsol's_shift_eV": {"initial_state": -0.61, "final_state": -0.34}}, {"atom": "O227", "place": "2.7 Å into the amorphous Al₂O₃ from interface 3", "bonds_angstrom": {"Al138": 1.773, "Al246": 1.834, "Al190": 1.949, "Al171": 2.015}, "iao_charge": -0.88, "O 1s shift, eV": {"HSE06": -0.32, "r²SCAN": -0.34, "PBEsol": -0.28}, "parts_of_PBEsol's_shift_eV": {"initial_state": -0.09, "final_state": -0.19}}, {"atom": "O170", "place": "1.1 Å into the amorphous Al₂O₃ from interface 3", "bonds_angstrom": {"Al153": 1.792, "Al168": 1.906, "Al148": 1.908}, "bond_angles_degrees": [91, 113, 149], "iao_charge": -0.9, "O 1s shift, eV": {"HSE06": -1.21, "r²SCAN": -1.2, "PBEsol": -1.14}, "parts_of_PBEsol's_shift_eV": {"initial_state": -0.69, "final_state": -0.45}}, {"atom": "O119", "place": "0.5 Å into the amorphous SiO₂ from interface 3", "bonds_angstrom": {"Si244": 1.637, "Al153": 1.873, "Al171": 1.922}, "bond_angles_degrees": [96, 123, 134], "iao_charge": -0.89, "O 1s shift, eV": {"HSE06": 0.19, "r²SCAN": 0.18, "PBEsol": 0.18}, "parts_of_PBEsol's_shift_eV": {"initial_state": 0.33, "final_state": -0.15}}, {"atom": "O254", "place": "2.2 Å into the amorphous SiO₂ from interface 3", "bonds_angstrom": {"Si280": 1.591, "Al257": 1.71}, "bond_angles_degrees": [114], "iao_charge": -0.94, "O 1s shift, eV": {"HSE06": -1.32, "r²SCAN": -1.31, "PBEsol": -1.25}, "parts_of_PBEsol's_shift_eV": {"initial_state": -1.09, "final_state": -0.16}}, {"atom": "O135", "place": "2.5 Å into the amorphous SiO₂ from interface 4", "bonds_angstrom": {"Si244": 1.617, "Si124": 1.636}, "bond_angles_degrees": [117], "iao_charge": -0.9, "O 1s shift, eV": {"HSE06": 0.11, "r²SCAN": 0.1, "PBEsol": 0.1}, "parts_of_PBEsol's_shift_eV": {"initial_state": 0.18, "final_state": -0.08}}, {"atom": "O269", "place": "1.7 Å into the amorphous SiO₂ from interface 4", "bonds_angstrom": {"Si124": 1.614, "Si280": 1.644}, "bond_angles_degrees": [128], "iao_charge": -0.92, "O 1s shift, eV": {"HSE06": -0.44, "r²SCAN": -0.46, "PBEsol": -0.41}, "parts_of_PBEsol's_shift_eV": {"initial_state": -0.12, "final_state": -0.29}}, {"atom": "O239", "place": "1.6 Å into the amorphous SiO₂ from interface 4", "bonds_angstrom": {"Si179": 1.591, "Si230": 1.612}, "bond_angles_degrees": [148], "iao_charge": -0.94, "O 1s shift, eV": {"HSE06": -0.54, "r²SCAN": -0.54, "PBEsol": -0.49}, "parts_of_PBEsol's_shift_eV": {"initial_state": -0.41, "final_state": -0.08}}], "agreement_of_the_functionals_on_those_shifts": {"margin": 0.1, "all methods": {"on_each_atom's_sign": {"agree": 17, "disagree": 0, "too_close_to_tell": 2}, "on_each_pair's_order": {"agree": 157, "disagree": 0, "too_close_to_tell": 14}}, "r²SCAN against HSE06": {"on_each_atom's_sign": {"agree": 17, "disagree": 0, "too_close_to_tell": 2}, "on_each_pair's_order": {"agree": 159, "disagree": 0, "too_close_to_tell": 12}, "mean_difference": -0.00526, "mean_absolute_difference_as_percent_of_the_mean_size": 2.5, "mean_absolute_difference_in_changes_between_atoms_as_percent_of_their_mean_size": 2.5}, "PBEsol against HSE06": {"on_each_atom's_sign": {"agree": 17, "disagree": 0, "too_close_to_tell": 2}, "on_each_pair's_order": {"agree": 158, "disagree": 0, "too_close_to_tell": 13}, "mean_difference": 0.0163, "mean_absolute_difference_as_percent_of_the_mean_size": 6.2, "mean_absolute_difference_in_changes_between_atoms_as_percent_of_their_mean_size": 5.9}}, "PBEsol's initial-state shifts of all the O atoms, with no hole": [{"layer": "amorphous SiO₂ between interfaces 1 and 2", "bonded_to": "two Al and one Si", "atoms": 2, "mean_eV": 1.01, "range_eV": [0.99, 1.04]}, {"layer": "amorphous SiO₂ between interfaces 1 and 2", "bonded_to": "one Al and one Si", "atoms": 4, "mean_eV": -0.78, "range_eV": [-1.08, -0.49]}, {"layer": "amorphous SiO₂ between interfaces 1 and 2", "bonded_to": "two Si", "atoms": 18, "mean_eV": -0.02, "range_eV": [-0.22, 0.42]}, {"layer": "amorphous Al₂O₃", "bonded_to": "two Al", "atoms": 3, "mean_eV": -0.8, "range_eV": [-1.38, -0.43]}, {"layer": "amorphous Al₂O₃", "bonded_to": "three Al", "atoms": 41, "mean_eV": -0.22, "range_eV": [-1.08, 0.68]}, {"layer": "amorphous Al₂O₃", "bonded_to": "four Al", "atoms": 1, "mean_eV": -0.09}, {"layer": "amorphous Al₂O₃", "bonded_to": "two Al and one Si", "atoms": 17, "mean_eV": 0.6, "range_eV": [-0.18, 1.41]}, {"layer": "amorphous Al₂O₃", "bonded_to": "one Al and one Si", "atoms": 4, "mean_eV": -0.33, "range_eV": [-0.59, -0.11]}, {"layer": "amorphous Al₂O₃", "bonded_to": "two Si", "atoms": 2, "mean_eV": 0.39, "range_eV": [0.38, 0.41]}, {"layer": "amorphous SiO₂ between interfaces 3 and 4", "bonded_to": "two Al and one Si", "atoms": 2, "mean_eV": 0.26, "range_eV": [0.19, 0.33]}, {"layer": "amorphous SiO₂ between interfaces 3 and 4", "bonded_to": "one Al and one Si", "atoms": 7, "mean_eV": -1.01, "range_eV": [-1.35, -0.54]}, {"layer": "amorphous SiO₂ between interfaces 3 and 4", "bonded_to": "two Si", "atoms": 18, "mean_eV": -0.06, "range_eV": [-0.51, 0.36]}], "median minutes for one hole on 32 CPUs, with each functional starting from the last one's orbitals": {"PBEsol": 4.3, "r²SCAN": 5.4, "HSE06": 26.6}, "run_times": ["single points of the ground state in VASP, in PBEsol, then r²SCAN, then HSE06 (283 atoms): 3,208 s on 32 vCPUs (Intel Xeon).", "single points with a core hole in VASP, in PBEsol, then r²SCAN, then HSE06, 19 runs (283 atoms): 1,440 to 2,832 s each on 32 vCPUs (AMD EPYC, Intel Xeon).", "single points with a core hole and no empty bands in VASP, from PBEsol's ground state, in PBEsol, then r²SCAN (283 atoms): 985 s on 32 vCPUs (AMD EPYC).", "single points with a core hole and no empty bands in VASP, from PBEsol's ground state, in PBEsol, 2 runs (283 atoms): 296 to 316 s each on 32 vCPUs (AMD EPYC)."]}